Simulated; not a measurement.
{"formula": "Tl2ScNpSe4", "space_group": "P2/m", "property": "magnetic ordering temperature, exchange couplings and magnons", "method": {"name": "r²SCAN+rVV10 fit to collinear orders' energies, with a classical Monte Carlo", "program": "The DFT code and UppASD 6.0.2", "known_error": "Our tests had too few crystals with such spins to give its error."}, "notes": ["These values belong to the calculated collinear order, which may well not be the real one, and another order would have others.", "The couplings are from the energies of collinear orders, with the relaxed crystal held. 16 runs were made, in cells of up to 32 atoms. The k-meshes have 24 to 48 points.", "The Curie–Weiss temperature is much rougher than an ordering temperature, and can have the wrong sign where couplings compete.", "With the same couplings, quantum spins S would have mean-field and Curie–Weiss temperatures (S + 1)/S times as large as these classical ones.", "The remaining notes are on the crystal's structure and ground state.", "A partly filled 5f shell has several states in r²SCAN, and a calculation can end in one that is up to 0.1 eV per atom above the lowest, with another gap and another ranking of the magnetic orders.", "The ground state's moments on neptunium are the spins alone, without the orbital moments that spin–orbit coupling brings. The real moments on neptunium, and their order, may be quite different, or they may vanish.", "r²SCAN puts the filled 5f levels of neptunium too high and the empty ones too low, so the real gap may be much wider than r²SCAN's.", "With spin–orbit coupling a gap in r²SCAN+rVV10 is usually too narrow, so it needn't be nearer the real one than the gap without.", "r²SCAN+rVV10 can choose the wrong magnetic order, or give one to a crystal that really has none."], "caution": "Some of these results are doubtful; see the notes after them.", "structure": {"cell": {"a": 7.099, "b": 4.092, "c": 8.027, "beta": 106.97}, "sites": [["Tl", "1a", 0, 0, 0], ["Tl", "1e", 0.5, 0.5, 0], ["Sc", "1f", 0, 0.5, 0.5], ["Np", "1g", 0.5, 0, 0.5], ["Se", "2m", 0.2172, 0, 0.6994], ["Se", "2n", 0.2475, 0.5, 0.293]], "relaxed_in": "r²SCAN+rVV10", "starting_structure": "a calculated one from the Alexandria database"}, "values": {"neel_temperature_K": null}, "ground_state": {"method": "r²SCAN+rVV10", "program": "dft", "energy_above_hull_meV_per_atom": 20, "magnetic_order": "antiferromagnetic", "kind_of_order_is_decided_in_this_method": false}, "notes_on_the_results": {"notes": ["The fit is too poor for any of the figures below to be given as a value. Such a misfit comes from couplings of more than two spins, from orbitals that are filled differently in different orders, or from longer couplings than could be fitted.", "They are fitted to E = −Σ J e·e over pairs of unit vectors, so a positive J favours parallel spins. There are 5 couplings, out to 8.2 Å, which take in those of longer bonds. Of the couplings, 2 are too small to tell from none, and taken as none. The fit misses the energies by 0.41 meV per spin, where those energies span 6.1 meV per spin. The spins are Np 4.0 μB, by the orders' net moments. Spin–orbit coupling is left out, and the functional describes the f moments of Np badly, so what follows may be far from the truth.", "The chief couplings in meV, each with the first atom's number of such neighbours: Np–Np +2.06 (2 at 4.09 Å), −0.71 (2 at 7.10 Å), +0.35 (4 at 8.19 Å).", "All of one atom's couplings add up to: Np +4.11 meV.", "Cooled in UppASD, the model ends in a spiral or canted state, 0.01 meV per spin below this order. That gain is 0.6% of the cooled state's energy. In that state the Np–Np pairs at 7.10 Å that are parallel in this order have a mean cosine of −1.00, and the Np–Np pairs at 8.19 Å that are parallel in this order have a mean cosine of −1.00. The gain is under twice what the fit misses its own energies by, so it doesn't show which state is really lower.", "In a classical Monte Carlo (UppASD) the cooled state orders at 0.86 K, against 16 K in mean field. That state isn't the collinear order that was calculated. In two directions or three the order has next to no stiffness against a slow twist, since its couplings are weak there, or cancel. The Monte Carlo's figure then rests on what little holds the order together, and on the shape of the sample that was simulated, so it isn't given as a value. Whether and where the real crystal orders would also depend on quantum fluctuations and on the anisotropy, which is left out. The Curie–Weiss temperature is +16 K for these classical spins.", "The remaining notes are on the crystal's structure and ground state.", "The magnetic order is undecided, since the lowest states are too close to rank with confidence.", "The gap depends on the order: in r²SCAN+rVV10 and on the same k-points, another state, with a net moment of 4.0 μB per formula unit, has a gap that is 0.06 eV narrower."]}, "run_times": {"this_property": ["r²SCAN+rVV10 single point, 16 runs (spin-polarised): from 47 s (16 atoms, 40 k-points) to 14 min (32 atoms, 24 k-points) on 16 vCPUs, summing to 71 min.", "UppASD, classical Heisenberg Monte Carlo temperature scan with the model's ground state (2 spins and 8 couplings per cell, supercells of some thousands of spins): 31 s on 16 vCPUs (AMD EPYC).", "Together these used 19 vCPU-hours."]}}